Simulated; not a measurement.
{"material": "amorphous SiO₂/largely crystalline HfO₂ with an oxide layer of 75% Lu and 25% Sn", "family": "dipole layers between amorphous silica and largely crystalline hafnia", "design": {"dopant": "Sn", "codopant": "Lu", "share": 75}, "added_cations_1e14_per_cm2": {"Lu": 5.44, "Sn": 1.81}, "method": "Learned potentials made this structure. NEP89 quenched the two films, and PET-MAD relaxed them, and then, with every mass set to 25 u, melted the middle of the stack at 5000 K, held it at 3200 K for 4.5 ps, cooled it to 1400 K in 9 ps and then to 100 K, and relaxed it. r²SCAN at 500 eV (PAW, Γ point, dipole correction) then relaxed it for up to 12 steps, towards 0.12 eV/Å. Atoms tagged 0 stayed where the potentials put them, and those tagged 2 moved as one body. The undoped stacks' and crystalline oxides' values were calculated beforehand in the DFT code, with the same PAW files. A threshold shift is the vacuum step of a blank, which is the same stack with a layer of HfO₂, less this stack's.", "check_against_measurements": "This method missed its check: for six elements, differences between mean shifts were 0.32 V off, where 0.25 was allowed and predicting no change gives 0.44. That supports a large change's direction, and not its size. The other quantities are unchecked. No measured shift was compared for Lu. No measured shift was compared for Sn.", "limits": "There is no silicon channel, gate metal or fixed charge, and the layer was put at the interface by hand. The potentials have no explicit long-range electrostatics. PET-MAD's energies favour large dipoles more than r²SCAN's do, so it probably exaggerates differences between layers. The slab's free faces can set its gap. The melt's height is fixed by an assumed volume for each oxide, which the added thickness mostly repeats.", "note": "This is one small glass. Its step scatters from glass to glass by 0.6 to 1.2 V, depending on the layer, so only the mean of many is a prediction. A state's shares are as the DFT code divides it among the atoms, and another division would give other shares.", "zero_of_the_shifts": "The blank only adds HfO₂ to HfO₂, which should shift nothing, yet its vacuum step lies 0.26 ± 0.05 V from that of the stack with no layer, for an unknown cause. So the zero of these shifts is unsure by about that much, and those from the blank were mostly more negative than the measured ones.", "threshold_shift_of_all_cells_V": {"mean": -0.332, "standard_error": 0.072, "cells": 120, "mean_from_the_stack_with_no_layer": -0.061}, "r2SCAN": {"vacuum_step_hafnia_less_silica_eV": -1.355, "slab_gap_eV": 2.251, "highest_filled_state_shares": {"Si": 0.0, "O": 0.92, "Hf": 0.01, "Lu": 0.06, "Sn": 0.0}, "lowest_empty_state_shares": {"Si": 0.02, "O": 0.54, "Hf": 0.02, "Lu": 0.03, "Sn": 0.39}, "threshold_shift_V": -0.185, "largest_force_left_eV_per_angstrom": 1.226, "dopants": {"Lu": {"effective_coordination_number": 4.83, "oxygen_bond_angstrom": 2.193, "share_of_its_oxygens_on_Si": 0.61, "share_of_its_oxygens_on_Hf": 0.3}, "Sn": {"effective_coordination_number": 4.42, "oxygen_bond_angstrom": 2.007, "share_of_its_oxygens_on_Si": 0.33, "share_of_its_oxygens_on_Hf": 0.44}}, "Si_O_Si_bridges": 40, "oxygens_on_one_Si": 16, "O_O_bonds": 0}, "structure_from_the_learned_potentials": {"cell_angstrom": [10.5, 10.5, 30.0], "elements": "Si O Si O O O O Si Si Si O Si Si O O O O O Si O O O Si Si O O Si O O Si Si O Si O O O O O Si O O Si O O O O O Si Si O O O O Si Si O O O O O O Si Si O O O O Si O Si O O O Hf Hf O Hf Hf O Hf Hf O O O O O O O O O Hf Hf Hf O O O O O O O Hf Hf Hf Hf O O O O Hf O O O Hf O O Hf O O O O O Hf O O O O O Hf O O O O Hf O Hf Hf Hf Hf O O O O O Hf O O O Lu Lu O Lu O O O O O Sn O O O O Lu Lu Sn Lu", "tags": "111110010000110110011101010101100001001110000101001011000001110010111011222111211211211111222111121211121212111112122212112122121112111112111221111111111111111111111", "positions_angstrom": [[7.47, 5.747, 10.141], [0.234, 10.218, 12.837], [1.564, 4.214, 10.92], [3.162, 1.176, 12.838], [7.183, 0.424, 10.02], [4.228, 0.771, 6.311], [3.615, 0.023, 8.665], [10.359, 6.759, 10.412], [8.544, 1.323, 6.427], [1.654, 8.799, 6.931], [7.317, 7.693, 6.408], [6.32, 3.353, 6.463], [6.676, 6.57, 15.462], [8.852, 6.325, 10.762], [10.498, 6.438, 8.852], [7.511, 4.116, 9.894], [9.154, 9.304, 16.586], [3.289, 8.769, 6.762], [4.272, 9.977, 7.28], [6.411, 6.095, 11.32], [1.048, 3.321, 12.101], [9.044, 4.525, 18.288], [1.027, 1.058, 6.142], [6.099, 3.413, 9.417], [3.034, 5.487, 8.328], [5.588, 2.366, 10.514], [7.544, 6.204, 7.051], [0.424, 8.2, 10.93], [8.376, 9.32, 8.291], [6.07, 0.922, 11.093], [8.138, 0.096, 16.22], [3.107, 3.1, 7.437], [0.102, 6.146, 7.272], [7.594, 2.522, 5.878], [7.888, 10.376, 6.011], [8.686, 9.087, 11.775], [9.104, 5.886, 6.744], [1.35, 9.315, 8.473], [3.173, 0.124, 11.636], [9.885, 0.115, 10.111], [0.906, 5.752, 11.143], [2.081, 4.222, 7.972], [1.308, 1.248, 7.748], [0.946, 4.78, 6.965], [2.177, 1.953, 5.364], [3.3, 6.666, 16.597], [8.712, 1.345, 8.071], [6.022, 6.753, 12.765], [7.343, 9.203, 7.011], [6.665, 4.953, 6.47], [7.306, 10.063, 14.944], [1.139, 9.95, 5.884], [4.754, 10.42, 11.152], [3.836, 5.572, 9.75], [8.544, 0.18, 9.195], [5.803, 9.532, 7.403], [6.145, 2.661, 7.941], [0.892, 7.412, 6.623], [7.179, 6.339, 8.629], [6.575, 5.776, 14.02], [1.349, 3.725, 9.365], [10.137, 9.64, 11.438], [2.012, 0.276, 8.859], [4.918, 3.121, 5.626], [3.138, 4.674, 10.973], [10.025, 1.533, 5.782], [2.067, 0.535, 10.46], [9.041, 7.717, 16.824], [5.148, 4.706, 9.355], [3.613, 2.255, 6.137], [3.773, 7.055, 10.286], [6.782, 8.139, 13.09], [1.972, 9.655, 22.787], [8.978, 7.983, 23.917], [0.239, 5.547, 22.309], [10.39, 6.174, 20.281], [8.999, 2.654, 21.696], [7.46, 0.412, 19.554], [8.988, 4.557, 22.815], [3.606, 5.598, 18.259], [5.344, 7.8, 20.104], [7.229, 6.738, 24.045], [3.817, 1.085, 21.488], [7.189, 1.095, 21.529], [5.476, 1.591, 23.492], [7.2, 0.546, 17.51], [3.774, 8.991, 20.656], [3.978, 3.836, 17.195], [2.013, 4.302, 18.813], [4.562, 9.155, 18.315], [3.719, 0.256, 23.324], [7.22, 0.255, 23.336], [5.476, 7.992, 23.911], [1.897, 6.87, 18.661], [3.777, 3.622, 21.264], [2.819, 9.222, 12.4], [0.252, 3.622, 21.279], [3.731, 9.178, 24.627], [8.41, 7.303, 18.271], [8.979, 1.587, 23.508], [1.367, 6.94, 15.366], [2.12, 2.673, 17.344], [3.642, 0.312, 19.459], [3.739, 5.55, 22.308], [3.734, 6.29, 20.37], [1.978, 1.591, 23.49], [7.271, 6.315, 20.394], [1.967, 7.084, 22.111], [7.198, 5.37, 18.539], [2.114, 1.772, 19.745], [5.649, 7.791, 15.619], [5.422, 6.566, 18.525], [2.019, 2.646, 21.648], [5.489, 4.564, 22.804], [8.182, 7.264, 15.509], [0.218, 0.253, 23.335], [5.469, 7.083, 22.105], [3.728, 6.736, 24.048], [1.853, 9.807, 19.059], [0.224, 9.173, 24.636], [3.699, 1.317, 17.626], [0.269, 0.573, 19.475], [7.218, 9.176, 24.636], [10.433, 6.87, 16.895], [1.988, 4.561, 22.806], [0.229, 6.732, 24.054], [7.247, 3.624, 21.317], [7.244, 5.548, 22.307], [4.213, 10.208, 15.192], [0.211, 8.769, 20.746], [6.569, 0.935, 12.608], [5.478, 9.656, 22.775], [5.492, 2.447, 17.541], [7.024, 8.99, 20.28], [0.395, 5.412, 18.425], [8.944, 7.967, 20.217], [5.498, 2.624, 21.688], [1.975, 7.987, 23.916], [2.166, 8.772, 15.558], [0.038, 7.7, 14.224], [0.26, 1.088, 21.492], [8.981, 7.08, 22.109], [8.972, 9.651, 22.79], [1.981, 8.047, 20.246], [5.547, 1.347, 19.495], [9.378, 3.753, 14.67], [1.824, 2.089, 15.382], [0.974, 3.724, 14.174], [5.602, 9.842, 13.66], [6.086, 3.792, 18.84], [8.822, 8.852, 13.803], [0.802, 4.274, 16.586], [4.473, 6.962, 13.014], [8.923, 1.813, 19.786], [0.35, 1.769, 17.847], [9.168, 1.176, 15.691], [7.414, 3.234, 14.102], [1.901, 5.654, 13.965], [9.152, 9.816, 19.196], [6.785, 5.47, 16.599], [6.91, 2.806, 16.15], [9.336, 3.007, 16.679], [2.651, 7.108, 12.09], [4.026, 8.634, 16.443], [2.063, 0.14, 14.311]]}, "structure_after_r2SCAN": {"cell_angstrom": [10.5, 10.5, 30.0], "elements": "Si O Si O O O O Si Si Si O Si Si O O O O O Si O O O Si Si O O Si O O Si Si O Si O O O O O Si O O Si O O O O O Si Si O O O O Si Si O O O O O O Si Si O O O O Si O Si O O O Hf Hf O Hf Hf O Hf Hf O O O O O O O O O Hf Hf Hf O O O O O O O Hf Hf Hf Hf O O O O Hf O O O Hf O O Hf O O O O O Hf O O O O O Hf O O O O Hf O Hf Hf Hf Hf O O O O O Hf O O O Lu Lu O Lu O O O O O Sn O O O O Lu Lu Sn Lu", "tags": "111110010000110110011101010101100001001110000101001011000001110010111011222111211211211111222111121211121212111112122212112122121112111112111221111111111111111111111", "positions_angstrom": [[7.422, 5.692, 10.1], [0.314, 10.18, 12.754], [1.506, 4.172, 10.88], [3.125, 1.137, 12.886], [7.228, 0.466, 10.1], [4.228, 0.771, 6.311], [3.615, 0.023, 8.665], [10.27, 6.713, 10.398], [8.544, 1.323, 6.427], [1.654, 8.799, 6.931], [7.317, 7.693, 6.408], [6.32, 3.353, 6.463], [6.366, 6.038, 15.297], [8.757, 6.321, 10.78], [10.498, 6.438, 8.852], [7.535, 4.075, 9.827], [8.638, 8.992, 16.31], [3.289, 8.769, 6.762], [4.272, 9.977, 7.28], [6.241, 5.89, 11.198], [0.895, 3.212, 11.964], [8.596, 4.17, 18.191], [1.027, 1.058, 6.142], [6.099, 3.418, 9.381], [3.034, 5.487, 8.328], [5.606, 2.426, 10.558], [7.544, 6.204, 7.051], [0.338, 8.151, 10.949], [8.376, 9.32, 8.291], [6.075, 0.988, 11.072], [7.465, -0.354, 16.019], [3.107, 3.1, 7.437], [0.102, 6.146, 7.272], [7.594, 2.522, 5.878], [7.888, 10.376, 6.011], [8.592, 9.205, 11.763], [9.104, 5.886, 6.744], [1.35, 9.315, 8.473], [3.139, 0.221, 11.592], [9.897, 0.089, 10.099], [0.815, 5.695, 11.128], [2.081, 4.222, 7.972], [1.308, 1.248, 7.748], [0.946, 4.78, 6.965], [2.177, 1.953, 5.364], [2.886, 6.248, 16.337], [8.712, 1.345, 8.071], [5.82, 6.48, 12.626], [7.343, 9.203, 7.011], [6.665, 4.953, 6.47], [6.801, 9.657, 14.662], [1.139, 9.95, 5.884], [4.771, 10.511, 11.156], [3.82, 5.54, 9.739], [8.544, 0.18, 9.195], [5.803, 9.532, 7.403], [6.145, 2.661, 7.941], [0.892, 7.412, 6.623], [7.179, 6.339, 8.629], [6.15, 5.383, 13.811], [1.322, 3.711, 9.333], [10.091, 9.619, 11.43], [2.012, 0.276, 8.859], [4.918, 3.121, 5.626], [3.076, 4.668, 10.969], [10.025, 1.533, 5.782], [2.07, 0.644, 10.437], [8.565, 7.38, 16.613], [5.106, 4.663, 9.309], [3.613, 2.255, 6.137], [3.728, 7.032, 10.27], [6.698, 7.802, 12.87], [1.358, 9.302, 22.496], [8.364, 7.63, 23.627], [-0.375, 5.194, 22.018], [9.914, 5.944, 20.024], [8.38, 2.32, 21.406], [6.803, 0.088, 19.318], [8.374, 4.204, 22.524], [3.055, 5.204, 18.027], [4.762, 7.402, 19.788], [6.615, 6.385, 23.755], [3.176, 0.743, 21.201], [6.563, 0.796, 21.247], [4.862, 1.238, 23.201], [6.501, 0.139, 17.228], [3.158, 8.598, 20.396], [3.411, 3.372, 17.112], [1.4, 3.95, 18.583], [4.101, 8.669, 18.13], [3.105, -0.097, 23.034], [6.606, -0.098, 23.045], [4.862, 7.639, 23.62], [1.412, 6.536, 18.35], [3.165, 3.278, 20.961], [2.9, 9.224, 12.225], [-0.368, 3.292, 20.966], [3.117, 8.825, 24.337], [7.867, 6.94, 18.004], [8.365, 1.234, 23.217], [0.984, 6.659, 15.211], [1.586, 2.261, 17.255], [3.049, -0.113, 19.228], [3.125, 5.197, 22.017], [3.167, 5.913, 20.068], [1.364, 1.238, 23.199], [6.697, 5.978, 20.109], [1.353, 6.731, 21.82], [6.675, 4.864, 18.328], [1.511, 1.414, 19.408], [5.386, 7.257, 15.622], [4.913, 6.002, 18.263], [1.4, 2.304, 21.369], [4.875, 4.211, 22.514], [7.842, 6.82, 15.276], [-0.396, -0.1, 23.044], [4.855, 6.73, 21.814], [3.114, 6.383, 23.758], [1.26, 9.426, 18.779], [-0.39, 8.82, 24.345], [3.048, 0.801, 17.319], [-0.361, 0.132, 19.245], [6.604, 8.823, 24.345], [9.991, 6.627, 16.686], [1.374, 4.208, 22.515], [-0.385, 6.379, 23.764], [6.617, 3.313, 20.962], [6.63, 5.195, 22.016], [4.004, 9.708, 14.992], [-0.422, 8.517, 20.416], [6.545, 0.982, 12.649], [4.864, 9.303, 22.485], [4.848, 1.873, 17.113], [6.401, 8.654, 20.035], [-0.128, 5.142, 18.218], [8.289, 7.661, 19.956], [4.872, 2.296, 21.439], [1.361, 7.634, 23.625], [1.864, 8.439, 15.34], [-0.226, 7.424, 13.932], [-0.336, 0.759, 21.205], [8.367, 6.727, 21.819], [8.358, 9.298, 22.499], [1.352, 7.688, 19.974], [4.883, 0.926, 19.179], [8.783, 3.265, 14.339], [1.39, 1.796, 15.244], [0.617, 3.404, 14.015], [5.125, 9.282, 13.305], [5.889, 3.094, 18.259], [8.509, 8.475, 13.682], [0.176, 3.921, 16.36], [4.342, 7.111, 12.927], [8.324, 1.444, 19.492], [-0.264, 1.304, 17.532], [8.248, 0.982, 15.463], [7.18, 2.185, 14.126], [1.56, 5.325, 13.91], [8.48, 9.476, 18.874], [6.603, 4.842, 16.33], [5.62, 2.186, 15.29], [8.925, 2.744, 16.624], [2.48, 7.11, 11.949], [3.711, 8.152, 16.224], [1.961, -0.064, 14.247]]}, "run_times": ["melt and quench of 2 cells with the learned potential PET-MAD, 64 runs (165 atoms): 3,863 to 7,156 s each on 4 vCPUs (AMD EPYC).", "r²SCAN relaxation, 128 runs (165 atoms): 141 to 1,082 s each on 16 vCPUs (AMD EPYC, Intel Xeon).", "HSE06 single point, 4 runs (165 atoms): 471 to 678 s each on 16 vCPUs (AMD EPYC)."]}